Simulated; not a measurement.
{"material": "amorphous Si₀.₆Zn₀.₄O₁.₆ on GaN", "family": "amorphous insulators on GaN and silicon carbide", "design": {"channel": "GaN", "host": "Si", "guest": "Zn", "share": 0.4, "nitrogen": 0}, "what": "one cell of amorphous Si₀.₆Zn₀.₄O₁.₆", "formula": "Zn19O75Si28", "method": "Quenched from the melt with the learned potential PET-MAD, which also gave the vibrations, and relaxed with its cell in r²SCAN (our DFT code). The gap with vibrations is from one snapshot, so its difference from the gap at rest is noisy. A gap is at Γ. It passes over one filled level for every 20 anions, and up to as many empty ones that are spread over fewer than ten atoms. The optical permittivity is from r²SCAN in VASP.", "check_against_measurements": {"summary": "Barriers for holes were compared with 18 photoemission values from three groups, mostly of simple oxides on GaN. A change of insulator within one group's values was 0.63 eV off, against 1.03 eV for predicting no change, but among the metal oxides alone it was hardly better than predicting no change. Barriers for electrons failed the same check (1.6 eV off, no better than no change), and oxynitrides, the interface's own dipole and the other properties are unchecked.", "properties": {"barrier for holes": {"bar": "missed, with an error in a change of 0.63 eV, where 0.5 was allowed and predicting no change gives 1.03", "least_change_taken_as_resolved": "0.65 eV"}}, "failed": {"barrier for electrons": "an error in a change of 1.63 eV, against a bar of 0.50 and 1.60 for predicting no change"}}, "known_limit": "Against 12 measured cases on GaN and SiC, ten of this method's conduction edges were within about 0.8 eV, as often high as low. MgO's was about 3 eV too low, and that of an oxide of Al and Ti 1.5 eV too high. So a change in the barrier for electrons between insulators was no better than predicting none.", "caveats": ["By our own rule, a cell is partly crystallised if its cations' strongest Bragg peak is over half a perfect crystal's. Glassy ones have 0.15 to 0.4 of it, and some lie between.", "The hybrid's gaps of these glasses can miss those of real films by about 2 eV either way. Silica's is 9.9 eV against a measured 8.9 (Afanas'ev and Stesmans, 2000), and MgO's barriers on GaN are 2.3 eV for holes and 0.1 for electrons, against a measured 1.2 and 2.8 (Supardan and colleagues, 2019)."], "quench_ps": 13.8, "partly_crystallised": false, "density_g_cm3": 3.075, "optical_permittivity_zz": 2.468, "gap_ev": {"r2scan": 3.664, "hse06": 4.968, "dielectric_dependent_pbe0": 7.325, "dielectric_dependent_pbe0_with_vibrations": 7.092}, "cations": {"Si": {"anions_around": 4.0, "median_bond_angstrom": 1.623}, "Zn": {"anions_around": 3.789, "median_bond_angstrom": 1.954}}, "largest_force_left_ev_angstrom": 0.046, "structure_from_learned_potential": {"lattice_angstrom": [[12.201, 0.0, 0.0], [0.0, 12.201, 0.0], [0.0, 0.0, 12.201]], "sites_fractional": [["Si", 0.1666, 0.3264, 0.7553], ["O", 0.7633, 0.016, 0.4389], ["O", 0.5057, 0.5329, 0.5265], ["O", 0.1651, 0.6654, 0.7885], ["Zn", 0.2889, 0.7384, 0.8751], ["Si", 0.2866, 0.5123, 0.3231], ["O", 0.9987, 0.011, 0.7545], ["Zn", 0.8799, 0.9228, 0.3921], ["Zn", 0.5468, 0.5877, 0.1816], ["Si", 0.3747, 0.5404, 0.5471], ["Zn", 0.213, 0.5857, 0.0791], ["O", 0.4104, 0.6391, 0.8544], ["O", 0.7902, 0.3208, 0.629], ["O", 0.3998, 0.991, 0.262], ["O", 0.2041, 0.9337, 0.1753], ["Si", 0.7601, 0.5629, 0.0024], ["Si", 0.7167, 0.0123, 0.5629], ["O", 0.1453, 0.225, 0.3029], ["Si", 0.5835, 0.4036, 0.0081], ["Zn", 0.2241, 0.7349, 0.4255], ["O", 0.8129, 0.9663, 0.6435], ["Zn", 0.0252, 0.7072, 0.8393], ["O", 0.3306, 0.9988, 0.6029], ["O", 0.3199, 0.8013, 0.309], ["O", 0.9789, 0.0227, 0.3166], ["O", 0.5932, 0.0865, 0.2799], ["O", 0.9643, 0.5773, 0.3315], ["O", 0.987, 0.1797, 0.1618], ["O", 0.5311, 0.3937, 0.8803], ["O", 0.1847, 0.2954, 0.8828], ["O", 0.4183, 0.2074, 0.285], ["O", 0.0501, 0.2798, 0.7087], ["O", 0.5042, 0.4947, 0.0603], ["Zn", 0.1013, 0.1013, 0.3775], ["O", 0.8842, 0.7161, 0.7749], ["O", 0.3172, 0.5891, 0.4332], ["O", 0.5352, 0.3429, 0.4181], ["O", 0.9218, 0.4239, 0.5201], ["O", 0.0989, 0.7458, 0.3377], ["Si", 0.5804, 0.8141, 0.5954], ["Zn", 0.7143, 0.6336, 0.5531], ["O", 0.8081, 0.9537, 0.8576], ["O", 0.6328, 0.7431, 0.4987], ["Zn", 0.7539, 0.8014, 0.8354], ["Si", 0.0731, 0.2705, 0.2038], ["Si", 0.0489, 0.5015, 0.2527], ["O", 0.2312, 0.9845, 0.3883], ["Si", 0.7397, 0.2133, 0.6901], ["Si", 0.47, 0.0976, 0.2334], ["Zn", 0.3625, 0.7342, 0.1704], ["O", 0.3173, 0.6087, 0.6448], ["O", 0.6165, 0.7902, 0.9329], ["O", 0.7461, 0.5865, 0.8719], ["O", 0.446, 0.8062, 0.5978], ["Si", 0.1893, 0.5824, 0.6869], ["O", 0.3432, 0.2657, 0.0299], ["O", 0.4681, 0.1018, 0.0987], ["Si", 0.801, 0.3703, 0.4994], ["Si", 0.6271, 0.7678, 0.0624], ["O", 0.046, 0.7348, 0.9976], ["O", 0.3209, 0.5761, 0.2139], ["O", 0.6836, 0.137, 0.5982], ["O", 0.606, 0.9432, 0.5762], ["Si", 0.3579, 0.2936, 0.611], ["Si", 0.4159, 0.293, 0.3842], ["O", 0.9517, 0.9744, 0.1011], ["Si", 0.2319, 0.3331, 0.0023], ["Si", 0.226, 0.9779, 0.5221], ["O", 0.5623, 0.2838, 0.0599], ["O", 0.4791, 0.1848, 0.8883], ["O", 0.1818, 0.4559, 0.7337], ["O", 0.5743, 0.5351, 0.3183], ["Zn", 0.0633, 0.1234, 0.6749], ["O", 0.0779, 0.5651, 0.145], ["Zn", 0.6779, 0.9875, 0.2003], ["O", 0.6282, 0.7744, 0.715], ["Si", 0.8683, 0.0161, 0.7572], ["Si", 0.5785, 0.4696, 0.428], ["O", 0.1236, 0.0601, 0.5409], ["Zn", 0.0206, 0.5364, 0.4819], ["Zn", 0.8396, 0.9252, 0.0124], ["O", 0.1127, 0.6005, 0.5817], ["O", 0.2538, 0.2538, 0.6823], ["Si", 0.5282, 0.2789, 0.8073], ["O", 0.6834, 0.6429, 0.0798], ["Si", 0.4602, 0.2065, 0.0194], ["Si", 0.9743, 0.7166, 0.3141], ["O", 0.6535, 0.2531, 0.7805], ["Si", 0.93, 0.7022, 0.0596], ["O", 0.1463, 0.3114, 0.0988], ["Si", 0.8391, 0.5888, 0.7713], ["O", 0.5159, 0.7411, 0.1328], ["O", 0.6945, 0.8708, 0.1126], ["O", 0.8853, 0.5749, 0.0441], ["O", 0.9389, 0.74, 0.1868], ["Si", 0.3392, 0.8682, 0.6463], ["O", 0.3725, 0.2294, 0.4952], ["O", 0.3189, 0.8526, 0.7718], ["Zn", 0.3999, 0.5197, 0.9422], ["O", 0.7102, 0.4392, 0.0195], ["O", 0.2632, 0.4621, 0.9914], ["O", 0.7912, 0.2783, 0.4106], ["O", 0.2312, 0.8419, 0.5544], ["Zn", 0.5293, 0.7208, 0.8213], ["O", 0.3342, 0.4168, 0.5691], ["O", 0.345, 0.3959, 0.3407], ["O", 0.155, 0.4937, 0.3377], ["Si", 0.2854, 0.9254, 0.2768], ["O", 0.8013, 0.0841, 0.2156], ["O", 0.8881, 0.7728, 0.3958], ["Si", 0.9324, 0.0634, 0.1949], ["O", 0.7817, 0.5584, 0.6587], ["O", 0.8356, 0.1482, 0.753], ["O", 0.4619, 0.2921, 0.6941], ["Zn", 0.9392, 0.3959, 0.6833], ["O", 0.0021, 0.3794, 0.2402], ["Zn", 0.7363, 0.1531, 0.3469], ["Zn", 0.1399, 0.8277, 0.0881], ["O", 0.9391, 0.505, 0.7917], ["O", 0.2673, 0.731, 0.0381], ["O", 0.8397, 0.7699, 0.991], ["O", 0.7041, 0.4648, 0.4785]]}, "structure_after_r2scan": {"lattice_angstrom": [[12.313, 0.02, -0.042], [0.02, 12.374, -0.207], [-0.042, -0.207, 11.447]], "sites_fractional": [["Si", 0.1688, 0.3286, 0.7502], ["O", 0.7574, 0.9711, 0.4269], ["O", 0.5064, 0.5375, 0.5359], ["O", 0.1621, 0.6668, 0.7972], ["Zn", 0.2853, 0.7351, 0.8881], ["Si", 0.2891, 0.5155, 0.3079], ["O", 0.9916, 0.0053, 0.7779], ["Zn", 0.9057, 0.9161, 0.4128], ["Zn", 0.553, 0.5879, 0.1909], ["Si", 0.3759, 0.5439, 0.5466], ["Zn", 0.1838, 0.6027, 0.0771], ["O", 0.4115, 0.6428, 0.8892], ["O", 0.7983, 0.3062, 0.6321], ["O", 0.4094, 0.9966, 0.2629], ["O", 0.2057, 0.9547, 0.1831], ["Si", 0.7487, 0.5643, 0.9724], ["Si", 0.7163, 0.9982, 0.5594], ["O", 0.1452, 0.2297, 0.3258], ["Si", 0.581, 0.3985, 0.9964], ["Zn", 0.2217, 0.7354, 0.4212], ["O", 0.8157, 0.9589, 0.6444], ["Zn", 0.0236, 0.7169, 0.8416], ["O", 0.3367, 0.9946, 0.629], ["O", 0.3187, 0.8144, 0.315], ["O", 0.9884, 0.0216, 0.3395], ["O", 0.6037, 0.0817, 0.2681], ["O", 0.9683, 0.5731, 0.3487], ["O", 0.9955, 0.1661, 0.1719], ["O", 0.5217, 0.3915, 0.8656], ["O", 0.1944, 0.2943, 0.8814], ["O", 0.4387, 0.2133, 0.2566], ["O", 0.0509, 0.2754, 0.7148], ["O", 0.5078, 0.4794, 0.0752], ["Zn", 0.1126, 0.1064, 0.4002], ["O", 0.8859, 0.7312, 0.7721], ["O", 0.3225, 0.5935, 0.4259], ["O", 0.5323, 0.3535, 0.4092], ["O", 0.9229, 0.4069, 0.5137], ["O", 0.0944, 0.7507, 0.3264], ["Si", 0.5795, 0.8126, 0.5863], ["Zn", 0.7682, 0.6992, 0.4964], ["O", 0.7967, 0.9569, 0.876], ["O", 0.6368, 0.7608, 0.4729], ["Zn", 0.7415, 0.8065, 0.8405], ["Si", 0.0751, 0.2649, 0.2159], ["Si", 0.0461, 0.4931, 0.2599], ["O", 0.2452, 0.9982, 0.4057], ["Si", 0.741, 0.2029, 0.6885], ["Si", 0.4813, 0.0942, 0.2178], ["Zn", 0.3579, 0.7411, 0.1666], ["O", 0.314, 0.6078, 0.6525], ["O", 0.6038, 0.8083, 0.9401], ["O", 0.7421, 0.5913, 0.8326], ["O", 0.4467, 0.8042, 0.5753], ["Si", 0.185, 0.5827, 0.6871], ["O", 0.3513, 0.2751, 0.0365], ["O", 0.4709, 0.0945, 0.0754], ["Si", 0.8021, 0.3567, 0.4951], ["Si", 0.6199, 0.7678, 0.0707], ["O", 0.0319, 0.734, 0.0096], ["O", 0.316, 0.5875, 0.1988], ["O", 0.6981, 0.1269, 0.5806], ["O", 0.6028, 0.9433, 0.5887], ["Si", 0.3535, 0.2995, 0.5888], ["Si", 0.4202, 0.3021, 0.3583], ["O", 0.9758, 0.9507, 0.1118], ["Si", 0.236, 0.3347, 0.011], ["Si", 0.2306, 0.9789, 0.5442], ["O", 0.5699, 0.2764, 0.0427], ["O", 0.4619, 0.1865, 0.866], ["O", 0.1733, 0.4571, 0.7306], ["O", 0.6062, 0.5432, 0.3297], ["Zn", 0.0539, 0.1203, 0.7051], ["O", 0.0558, 0.5563, 0.1433], ["Zn", 0.6861, 0.9469, 0.2763], ["O", 0.6207, 0.767, 0.7105], ["Si", 0.8622, 0.0113, 0.7725], ["Si", 0.5869, 0.4721, 0.4391], ["O", 0.1254, 0.0536, 0.5683], ["Zn", 0.9739, 0.5527, 0.5283], ["Zn", 0.8247, 0.9273, 0.0459], ["O", 0.1107, 0.6058, 0.5754], ["O", 0.2524, 0.2614, 0.665], ["Si", 0.5206, 0.2767, 0.7891], ["O", 0.6708, 0.6407, 0.0578], ["Si", 0.4598, 0.2059, 0.0076], ["Si", 0.9738, 0.7046, 0.321], ["O", 0.6452, 0.2421, 0.7724], ["Si", 0.9131, 0.7002, 0.0598], ["O", 0.15, 0.2995, 0.1066], ["Si", 0.846, 0.6077, 0.741], ["O", 0.5122, 0.7348, 0.145], ["O", 0.6898, 0.8577, 0.1454], ["O", 0.8715, 0.5778, 0.0213], ["O", 0.9097, 0.7257, 0.2002], ["Si", 0.3511, 0.8624, 0.6502], ["O", 0.3642, 0.2363, 0.4642], ["O", 0.3576, 0.8322, 0.7827], ["Zn", 0.3899, 0.5267, 0.9786], ["O", 0.7046, 0.4413, 0.9877], ["O", 0.252, 0.4642, 0.0054], ["O", 0.7924, 0.2673, 0.394], ["O", 0.2339, 0.8432, 0.5663], ["Zn", 0.5078, 0.7388, 0.8244], ["O", 0.3315, 0.4224, 0.5543], ["O", 0.3539, 0.4025, 0.306], ["O", 0.163, 0.4892, 0.3271], ["Si", 0.2929, 0.9386, 0.283], ["O", 0.815, 0.0536, 0.2027], ["O", 0.8987, 0.7641, 0.4235], ["Si", 0.9487, 0.0489, 0.2042], ["O", 0.8286, 0.6036, 0.5995], ["O", 0.8317, 0.1414, 0.7637], ["O", 0.4635, 0.2907, 0.6649], ["Zn", 0.9401, 0.3818, 0.6876], ["O", 0.9996, 0.3717, 0.2478], ["Zn", 0.7354, 0.1644, 0.2965], ["Zn", 0.1147, 0.8521, 0.1042], ["O", 0.9373, 0.5177, 0.7657], ["O", 0.2417, 0.7471, 0.0501], ["O", 0.8265, 0.7763, 0.9961], ["O", 0.703, 0.4439, 0.4987]]}, "run_times": ["r²SCAN and HSE06 on the channel's crystal in our DFT code (4 atoms): 11 s on 16 vCPUs (Intel Xeon).", "melt, quench and vibrations of the glass with PET-MAD, 6 runs (122 atoms): 2,697 to 2,878 s each on 4 vCPUs (AMD EPYC).", "r²SCAN relaxation of the glass in our DFT code, 6 runs (122 atoms): 126 to 571 s each on 16 vCPUs (AMD EPYC).", "levels of the glass in our DFT code, once with HSE06 and twice with dielectric-dependent PBE0, 6 runs (122 atoms): 327 to 567 s each on 16 vCPUs (AMD EPYC, Intel Xeon).", "melt and quench of the insulator on the channel with PET-MAD, 10 runs (307 atoms): 1,372 to 2,188 s each on 16 vCPUs (AMD EPYC, Intel Xeon).", "r²SCAN relaxation of the stack in our DFT code, 10 runs (397 atoms): 341 to 829 s each on 16 vCPUs (AMD EPYC, Intel Xeon)."]}